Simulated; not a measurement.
{"formula": "Er2FeGa8", "space_group": "P4/mmm", "property": "plasma frequency and Fermi velocity", "method": {"name": "r²SCAN", "program": "Our DFT code and BoltzTraP2 26.3.1", "known_error": "In our tests on 28 metals, its plasma frequencies missed the measured ones by 13% in the median and were mostly too high, most of all in the magnets Fe and FeSn, at 1.7 and 2.6 times the measured."}, "notes": ["BoltzTraP2 interpolated the bands from 918 irreducible k-points. The sums over the Fermi surface are at 300 K, without spin–orbit coupling. The plasma frequency is Drude's, unscreened. All electrons are taken to have one mean free path λ, which isn't calculated. Correlations that make electrons heavier are left out.", "These are the figures of the magnetic order that is given, and can change much with that order.", "The remaining notes are on the crystal's structure and ground state.", "Er is calculated as trivalent, with its 4f electrons held in the core, so their moment and levels are left out. Its PAW file is pslibrary's, regenerated with an added f projector that was set by agreement with VASP.", "r²SCAN puts the magnetic metals Cr, Fe and Co too low in energy beside many of their compounds, so one that has been made can seem unstable, most of all where that element is among its competing phases.", "r²SCAN can give a metal moments that are too large, or that the real one lacks, and can choose the wrong order."], "structure": {"cell": {"a": 4.19, "c": 11.026}, "sites": [["Er", "2g", 0, 0, 0.3081], ["Fe", "1a", 0, 0, 0], ["Ga", "2e", 0, 0.5, 0.5], ["Ga", "2h", 0.5, 0.5, 0.3065], ["Ga", "4i", 0, 0.5, 0.1183]], "relaxed_in": "r²SCAN", "starting_structure": "a calculated one from the Materials Project"}, "values": {"plasma_frequency_eV": 3.68, "rms_fermi_velocity_1e5_m_per_s": 5.35, "resistivity_times_mean_free_path_1e-16_ohm_m2": 21.1, "lowest_plasma_frequency_eV": 3.58, "highest_plasma_frequency_eV": 3.73, "resistivity_times_mean_free_path_along_best_axis_1e-16_ohm_m2": 20.4, "resistivity_times_mean_free_path_along_worst_axis_1e-16_ohm_m2": 22.6}, "ground_state": {"method": "r²SCAN", "program": "our DFT code", "energy_above_hull_meV_per_atom": 10, "magnetic_order_without_4f_moments": "antiferromagnetic"}, "notes_on_the_results": {"notes": ["The plasma frequency is 3.73 eV in the ab plane and 3.58 along c, with a root mean square of 3.68. On their own k-mesh, these sums have 0.32 states per eV and atom at the Fermi level.", "The resistivity times λ is 20.4 × 10⁻¹⁶ Ω m² in the ab plane and 22.6 along c, with a harmonic mean of 21.1."]}, "run_times": {"this_property": ["Our DFT code, r²SCAN single point with band energies, 10 runs (22 atoms, 243 k-points, spin-polarised): from 24 s (bands at 30 k-points) to 2.3 min (bands at 320 k-points) on 16 vCPUs (AMD EPYC), summing to 14 min.", "BoltzTraP2, band interpolation and Boltzmann transport, 5 runs (22 atoms, 16 bands): from 3 s (30 irreducible k-points) to 12 s (918 irreducible k-points) on 4 vCPUs (Intel Xeon), summing to 33 s.", "Together these used 3.9 vCPU-hours."]}}